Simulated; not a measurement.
{"formula": "RaIrF6", "space_group": "R-3m", "property": "band gap", "method": {"name": "HSE06, without phonons or spin–orbit coupling", "program": "The DFT code (and the DFT code for the ground state's spin–orbit coupling)", "known_error": "In our one test on a magnet of a 4d or 5d metal HSE06's gap was about 2 eV wider than the measured one, and in 44 magnetic insulators of 3d metals it missed by 0.7 eV on average."}, "notes": ["Spin–orbit coupling, which is left out, may change this gap.", "An atomic sphere holds only a third to three quarters of a 4d or 5d ion's spin.", "Coordinates of k are in the reciprocal axes of the conventional cell.", "The remaining notes are on the crystal's structure and ground state.", "Nearly all the compounds of Ra from which the hull is built are copies of like elements' compounds, so a missing competing phase is likelier than usual.", "The magnetic orders were compared without spin–orbit coupling, which is strong on Ir, and can change which is lowest.", "r²SCAN can choose the wrong magnetic order, or give one to a crystal that really has none."], "caution": "The crystal's structure or ground state is in some doubt; see the notes after the results.", "values": {"band_gap_eV": 2.14, "gap_type": "direct", "valence_top_at": "zone-boundary point k = (0.5, 0.5, 0)", "conduction_bottom_at": "zone-boundary point k = (0.5, 0.5, 0)", "least_direct_gap_eV": 2.14, "band_gap_with_spin_orbit_eV": null, "sizes_of_the_largest_moments_within_atomic_spheres_μB": {"Ir": 0.54}}, "structure": {"cell": {"a": 7.623, "c": 7.422}, "sites": [["Ra", "3a", 0, 0, 0], ["Ir", "3b", 0, 0, 0.5], ["F", "18h", 0.1162, 0.8838, 0.6613]], "relaxed_in": "r²SCAN", "starting_structure": "a guess, made by putting other elements into another crystal's structure, with its cell estimated from like compounds, by learned potentials and a fit to DFT's volumes"}, "ground_state": {"method": "r²SCAN", "program": "The DFT code, and the DFT code for spin–orbit coupling, in r²SCAN's locally collinear form", "energy_above_hull_meV_per_atom": 0, "band_gap_eV": 0.53, "band_gap_with_spin_orbit_eV": 0.81, "magnetic_order": "ferromagnetic", "kind_of_order_is_decided_in_this_method": false}, "notes_on_the_results": {"notes": ["Both edges belong to the minority spin.", "HSE06 with spin–orbit coupling isn't set up here for magnets. The change that the coupling makes in r²SCAN would leave a gap of 2.42 eV, but what it does to this partly filled shell there needn't hold in HSE06.", "The remaining notes are on the crystal's structure and ground state.", "The magnetic order is undecided, since the lowest states are too close to rank with confidence.", "A distortion to a lower symmetry strains the crystal by up to 2.4% and shifts atoms by up to 0.02 Å, which is averaged out in the structure that is given.", "Spin–orbit coupling takes the ground state's largest spin moment from 0.52 to 0.05 μB.", "The two runs' gaps are 0.84 eV with the coupling and 0.56 eV without it, and the gap that is given adds that change to the ground state's own. The spins' common axis was held where it started, and another may be lower in energy.", "With spin–orbit coupling, Ir's spin density can point many ways within each atom, and r²SCAN has no unique form for that. The run with it takes the locally collinear form, which follows the spin's direction at each point. The gap and Ir's spin can depend strongly on that choice, and on the code. The projected form, which is the DFT code's default and takes only the spin along one axis, tends to give narrower gaps, and the multicollinear form wider ones. None is known to be the most accurate."]}, "run_times": {"this_property": ["HSE06 single point with band energies (8 atoms, 60 k-points, bands at 4 k-points, spin-polarised): 37 s on 16 vCPUs (Intel Xeon)."]}}